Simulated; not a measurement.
{"formula": "TlMgAsO4·6H2O", "space_group": "Pmn2_1", "property": "Bader charges", "method": {"name": "r²SCAN+rVV10, with Bader's analysis of the density", "program": "our DFT code", "known_error": "In our tests on over 100 crystals, our DFT code's and VASP's mean charges of an element differed by 0.01 e in the median, and by about 0.3 e at most, in perchlorates, where our DFT code's match a calculation with all the electrons."}, "notes": ["Sites are numbered by element in the order of the structure's list, and are given only where an element's atoms differ by 0.05 e or more.", "A Bader charge is not an oxidation state: in a salt it's usually smaller, and in an alloy it also counts how the atoms share the space.", "Our own script averages the atoms' charges, and gives any maximum of the density on a bond between two like atoms of a non-metal or metalloid to those atoms.", "The values leave out spin–orbit coupling.", "The remaining notes are on the crystal's structure and ground state.", "The gap in r²SCAN+rVV10 is typically 20 to 30% too narrow, by our tests.", "With spin–orbit coupling a gap in r²SCAN+rVV10 is usually too narrow, so it needn't be nearer the real one than the gap without."], "values": {"mean_charges_e": {"Tl": 0.83, "Mg": 1.78, "H": 0.64, "As": 2.8, "O": -1.31}, "charges_of_unlike_sites_e": {"O1": -1.35, "O2": -1.26, "O3": -1.27, "O4": -1.33, "O5": -1.27, "O6": -1.35, "O7": -1.34}, "mean_basin_volumes_Å3": {"Tl": 33.5, "Mg": 4.7, "H": 1.5, "As": 7.9, "O": 17.4}}, "structure": {"cell": {"a": 6.921, "b": 6.157, "c": 11.236}, "sites": [["Tl", "2a", 0, 0.1324, -0.0014], ["Mg", "2a", 0, 0.1169, 0.6564], ["H", "2a", 0, 0.6674, 0.6252], ["H", "2a", 0, 0.7771, 0.4967], ["H", "4b", 0.1148, 0.4952, 0.7736], ["H", "4b", 0.1774, 0.6901, 0.0835], ["H", "4b", 0.1799, 0.8934, 0.3052], ["H", "4b", 0.204, 0.2812, 0.465], ["H", "4b", 0.2417, 0.8669, 0.7891], ["As", "2a", 0, 0.5115, 0.2854], ["O", "2a", 0, 0.4312, 0.7324], ["O", "2a", 0, 0.5431, 0.1366], ["O", "2a", 0, 0.7589, 0.3524], ["O", "2a", 0, 0.8068, 0.5839], ["O", "4b", 0.2013, 0.3791, 0.33], ["O", "4b", 0.2042, 0.0216, 0.7792], ["O", "4b", 0.2234, 0.2149, 0.5449]], "relaxed_in": "r²SCAN+rVV10", "starting_structure": "a calculated one from the Materials Project"}, "ground_state": {"method": "r²SCAN+rVV10", "program": "our DFT code", "energy_above_hull_meV_per_atom": 0, "magnetic_order": "none"}, "run_times": {"this_property": ["Our DFT code, r²SCAN+rVV10 single point with Bader charges (50 atoms, 90 k-points): 34 s on 16 vCPUs (AMD EPYC)."]}}